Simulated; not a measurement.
{"formula": "Ba(OH)I·4H2O", "space_group": "P-1", "property": "relaxed structure and formation energy", "method": {"name": "r²SCAN+rVV10", "program": "dft", "known_error": "On layered crystals in our tests, it missed measured formation enthalpies by 0.08 eV per atom and volumes by 1.9% on average. Its competing phases and elements may have used one too. Put on one zero, their energies agreed within 0.13 meV per atom in nine of ten, but about one magnetic run in fifty ended in another state."}, "notes": ["The values with spin–orbit coupling rest on a further run, with no atom moved. All the others leave it out.", "The hull is built from a list of measured and predicted phases of these elements, in the same method. Most of those were relaxed by a learned potential and then loosely by DFT, which in a few left the potential's cell as it was.", "The formation energy leaves out zero-point energy, which matters with so much hydrogen.", "A label such as O1 counts that element's sites, in the structure's order.", "The formation energy is relative to bcc Ba, O₂ molecules, H₂ molecules and solid I₂.", "Our list of phases has no other structure of this formula, so none was compared.", "The gap in r²SCAN+rVV10 is typically 20 to 30% too narrow, by our tests.", "With spin–orbit coupling a gap in r²SCAN+rVV10 is usually too narrow, so it needn't be nearer the real one than the gap without."], "structure": {"cell": {"a": 6.23, "b": 8.002, "c": 8.017, "alpha": 90.59, "beta": 107.17, "gamma": 90.56}, "sites": [["Ba", "2i", 0.1742, 0.0402, 0.2804], ["O", "2i", 0.159, 0.8455, 0.571], ["O", "2i", 0.1859, 0.8377, 0.9948], ["O", "2i", 0.2118, 0.1741, 0.8356], ["O", "2i", 0.4423, 0.1636, 0.603], ["O", "2i", 0.4921, 0.1821, 0.1502], ["H", "2i", 0.1297, 0.7301, 0.5309], ["H", "2i", 0.1476, 0.2856, 0.8231], ["H", "2i", 0.1609, 0.7239, 0.0264], ["H", "2i", 0.297, 0.8395, 0.6757], ["H", "2i", 0.3156, 0.8293, 0.9426], ["H", "2i", 0.3226, 0.1723, 0.9574], ["H", "2i", 0.3596, 0.1678, 0.6916], ["H", "2i", 0.4712, 0.2998, 0.1698], ["H", "2i", 0.5035, 0.276, 0.6033], ["I", "2i", 0.1667, 0.4978, 0.2855]], "relaxed_in": "r²SCAN+rVV10", "before_relaxation": {"source": "a measured one from the Crystallography Open Database", "space_group": "P-1", "cell": {"a": 6.281, "b": 8.061, "c": 8.118, "alpha": 90.47, "beta": 106.87, "gamma": 90.97}, "sites": [["Ba", "2i", 0.1742, 0.033, 0.2792], ["O", "2i", 0.1543, 0.8448, 0.5721], ["O", "2i", 0.1831, 0.8385, 0.9906], ["O", "2i", 0.2116, 0.1816, 0.8367], ["O", "2i", 0.4406, 0.1655, 0.5976], ["O", "2i", 0.4912, 0.1785, 0.1542], ["H", "2i", 0.119, 0.7311, 0.5379], ["H", "2i", 0.1532, 0.2923, 0.8262], ["H", "2i", 0.1543, 0.7277, 0.0119], ["H", "2i", 0.2914, 0.8394, 0.6718], ["H", "2i", 0.3146, 0.8335, 0.9416], ["H", "2i", 0.3195, 0.1759, 0.9545], ["H", "2i", 0.3599, 0.17, 0.6852], ["H", "2i", 0.4705, 0.2919, 0.1728], ["H", "2i", 0.4907, 0.2752, 0.5915], ["I", "2i", 0.1682, 0.4944, 0.2843]]}}, "values": {"formation_energy_eV_per_atom": -1.338, "energy_above_hull_meV_per_atom": 0, "cohesive_energy_eV_per_atom": 3.77, "band_gap_eV": 4.1, "gap_is_direct": true, "least_direct_gap_eV": 4.1, "density_g_per_cm3": 3.07, "volume_Å3_per_atom": 11.93, "magnetic_order": "none", "formation_energy_with_spin_orbit_eV_per_atom": -1.336, "band_gap_with_spin_orbit_eV": 3.94, "least_direct_gap_with_spin_orbit_eV": 3.94, "dimensions_of_bonding": 2, "is_polar": false, "nearest_neighbours_Å": {"O–H": 0.97, "H–I": 2.59, "Ba–O": 2.74}, "neighbours": {"Ba": "8 O at 2.74 to 2.86 Å and 1 I at 3.66 Å [1 more I at 4.34 Å]", "O1, O2 and O4": "2 H at 0.97 to 1.02 Å (104 to 105° apart) and 2 Ba at 2.80 to 2.84 Å (Ba–O–Ba 103 to 112°)", "O3": "2 H at 0.98 and 1.02 Å (106° apart) and 1 Ba at 2.86 Å", "O5": "1 H at 0.97 Å and 1 Ba at 2.74 Å", "H1, H3 and H8": "1 O at 0.97 Å, facing 1 I at 2.75 to 2.84 Å (O–H···I 137 to 148°)", "H2 and H9": "1 O at 0.97 to 0.98 Å, facing 1 I at 2.59 to 2.67 Å (O–H···I 151 to 155°)", "H4, H5, H6 and H7": "1 O at 0.99 to 1.02 Å, facing 1 O at 1.59 to 1.68 Å (O–H···O 175 to 178°)", "I": "1 H at 2.59 Å (bonded to another atom) and 1 Ba at 3.66 Å"}, "lowest_mixture_of_other_formulas": [{"formula": "Ba(OH)I·2H2O", "space_group": "P4/nmm", "share_of_atoms": 0.625, "formation_energy_eV_per_atom": -1.492, "structure_is_from": "OQMD"}, {"formula": "H2O", "space_group": "R-3", "share_of_atoms": 0.375, "formation_energy_eV_per_atom": -1.067, "structure_is_from": "the Materials Project"}], "energy_above_that_mixture_meV_per_atom": -5}, "measured": ["Measured at an unlisted temperature: a = 6.281 Å, b = 8.061 Å, c = 8.118 Å, α = 90.47°, β = 106.87° and γ = 90.97° (Zeitschrift für Kristallographie 214, 290, 1999; COD 8104115). The relaxed volume is 2.9% smaller. In the measured cell, the relaxed fractional coordinates put every atom but H within 0.07 Å of its measured place, and every H within 0.12 Å. A measured place of H is often rough, above all where it was found with X-rays, which hardly see H and put it too near the atom that it is bonded to.", "Measured: volume 12.17 Å³/atom (203 K, diffraction).", "Measured: volume 12.29 Å³/atom (diffraction)."], "notes_on_the_results": {"notes": ["DFT reaches this structure both by itself and after a learned potential has taken the relaxation's first steps. No distortion of lower symmetry was looked for, except any that an order of spins or orbitals brings, so the crystal may be unstable against one.", "Through its 8 O and 1 I, Ba shares edges with 3 Ba.", "The strongest bonds, judged by their lengths, form layers, and the shortest contact between those is H–I at 2.59 Å. Between atoms other than H it is O–I at 3.50 Å.", "The relaxed crystal is itself among the listed phases, one from the Materials Project, and the Materials Project or the COD lists a sample in its space group.", "No moments survive from a start with parallel spins.", "The band gap is direct, at Γ. The valence bands are as high at a point near k = (−0.24, 0.07, 0.15), to within 0.01 eV. Here k is in the reciprocal axes of the conventional cell."]}, "run_times": {"relaxation_and_ground_state": ["The learned potential PET-MAD, first guess at the structure, which DFT may not use (32 atoms): 17 s on 4 vCPUs (Intel Xeon).", "r²SCAN+rVV10 single point, 3 runs (32 atoms, 24 k-points): from 5 s to 11 s (spin-polarised) on 16 vCPUs (AMD EPYC), summing to 26 s.", "r²SCAN+rVV10 relaxation, 4 runs (32 atoms): from 12 s (24 k-points, 5 steps) to 17 s (120 k-points, 2 steps) on 16 vCPUs (AMD EPYC), summing to 60 s.", "r²SCAN+rVV10 single point with band energies, 3 runs (32 atoms, 24 k-points): from 7 s (bands at 15 k-points) to 12 s (bands at 102 k-points) on 16 vCPUs (AMD EPYC), summing to 28 s.", "r²SCAN+rVV10+SOC single point with band energies, 2 runs (32 atoms, 24 k-points): 19 s (with a search for the band edges over many further k-points) and 20 s (bands at 14 k-points) on 16 vCPUs (AMD EPYC).", "Together these used 42 vCPU-minutes."]}}